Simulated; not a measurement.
{"formula": "Mg3Pd4As", "space_group": "R-3m", "property": "orbital make-up of the electronic states", "method": {"name": "r²SCAN, with Löwdin's projections of the states", "program": "our DFT code", "known_error": "In our tests on 61 crystals, our DFT code and VASP agreed within 0.05 eV on a centre and 1 point on a share nine times in ten, but another choice of orbitals often changes a share by 10 to 60% of itself, and typically moves a centre by 0.1 eV, or by 0.3 for an early metal's d and 0.7 for a metal's p."}, "notes": ["Our DFT code projects the states on free atoms' orbitals, made orthogonal by Löwdin's method, and our own script averages over energy, so counts and shares are approximate.", "A shell's centre is the mean energy of the middle 80% of its filled states, over all its element's atoms, and its marks are the means around their 10% and 90% points. Its count includes its share of the bonds, so a formally empty shell has one too.", "Energies are from the Fermi level, and states are counted down to −12 eV, or −17 for As 4s and As 4p. A shell may have gaps between its marks, so its centre is a mean and needn't be a level. Weight in a distant band can pull a mark far out, and the centre too.", "Densities of states are of both spins, and are converged to about 5%, except beside narrow peaks and in dips. Those at the Fermi level are averaged over about 0.1 eV, so beside a steep edge they take in its tail."], "caution": "Some of these results are doubtful; see the notes after them.", "values": {"filled_shells": {"Pd 4d": {"electrons_per_atom": 9.5, "centre_eV": -3.23, "lower_mark_eV": -4.7, "upper_mark_eV": -1.8}, "As 4s": {"electrons_per_atom": 1.7, "centre_eV": -11.44, "lower_mark_eV": -12.5, "upper_mark_eV": -2.8}, "As 4p": {"electrons_per_atom": 3.9, "centre_eV": -4.24, "lower_mark_eV": -6.4, "upper_mark_eV": -0.6}}, "states_at_the_fermi_level_per_eV_per_atom": 0.28, "mean_states_per_eV_per_atom_in_ranges_from_the_fermi_level": {"−1.5 to 0 eV": 0.38, "−0.3 to 0 eV": 0.28, "0 to 0.3 eV": 0.28, "0 to 1.5 eV": 0.29}, "shares_at_the_fermi_level_percent": {"Pd 4d": 32, "As 4p": 16, "As 4s": 3, "the rest": 49}, "states_at_the_fermi_level_per_eV_per_atom_of_its_element": {"Pd 4d": 0.18, "As 4s": 0.066, "As 4p": 0.36}}, "structure": {"cell": {"a": 4.461, "c": 21.737}, "sites": [["Mg", "3a", 0, 0, 0], ["Mg", "6c", 0, 0, 0.2514], ["Pd", "6c", 0, 0, 0.1265], ["Pd", "6c", 0, 0, 0.3768], ["As", "3b", 0, 0, 0.5]], "relaxed_in": "r²SCAN", "starting_structure": "a calculated one from the Alexandria database"}, "ground_state": {"method": "r²SCAN", "program": "our DFT code", "energy_above_hull_meV_per_atom": 50, "magnetic_order": "none"}, "notes_on_the_results": {"notes": ["Within 1.5 eV of the Fermi level the density of states, per eV and atom and averaged over about 0.1 eV, is highest (0.75) at −0.65 eV. It stays above half of that from −0.88 to −0.33 eV. Within 1.5 eV of the Fermi level it is lowest (0.21) at −1.25 eV.", "The rest of the states lies in shells that aren't named, such as most elements' outer s, or in no orbital, as between the atoms. At the Fermi level it is so large that the named shells are a poor description. Most metals' empty p shells aren't projected on, so their neighbours' counts and shares take in part of that weight."]}, "run_times": {"this_property": ["Our DFT code, r²SCAN single point with density of states (8 atoms, 9×9×9 k-mesh, 17×17×17 k-mesh for the density of states): 23 s on 16 vCPUs (AMD EPYC)."]}}